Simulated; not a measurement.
{"formula": "MgCl2", "space_group": "P-3m1", "property": "spin–orbit splittings at the band edges", "method": {"name": "r²SCAN with spin–orbit coupling", "program": "dft", "known_error": "In our tests on 11 semiconductors with no atom heavier than tellurium, r²SCAN's split-off energies were typically 5% under the measured ones (in Carrier and Wei, arXiv:cond-mat/0403409), while its gaps are usually too narrow, and its spin splittings have had only one test against measurement (Sakano et al., arXiv:1205.3005)."}, "notes": ["The bands, and so the gap, were made self-consistent with spin–orbit coupling, with no atom moved.", "The crystal has an inversion, which with time reversal keeps every level twofold, so no band's spins are split.", "The remaining notes are on the crystal's structure and ground state.", "The gap of a halide in r²SCAN+rVV10 is typically 25 to 35% too narrow, by our tests."], "structure": {"cell": {"a": 3.622, "c": 5.83}, "sites": [["Mg", "1a", 0, 0, 0], ["Cl", "2d", "1/3", "2/3", 0.2347]], "relaxed_in": "r²SCAN+rVV10", "starting_structure": "a measured one from the Crystallography Open Database"}, "values": {"r²SCAN_gap_without_the_coupling_eV": 6.41, "r²SCAN_gap_with_the_coupling_eV": 6.4, "valence_top_at": "Γ", "conduction_bottom_at": "Γ", "valence_spin_splitting_meV": 0, "valence_spin_splitting_coefficient_α_eV_Å": 0, "conduction_spin_splitting_meV": 0, "conduction_spin_splitting_coefficient_α_eV_Å": 0}, "measured": ["Measured on MgCl2 (R-3m): band gap 7.5 eV (estimated from Cl K X-ray emission and absorption spectra).", "Measured on MgCl2 (R-3m): band gap 9.2 eV."], "ground_state": {"method": "r²SCAN+rVV10", "program": "dft", "energy_above_hull_meV_per_atom": 0, "magnetic_order": "none"}, "notes_on_the_results": {"notes": ["Without the coupling, neither edge is a threefold level that lies clear of the other bands, so no split-off energy is given."]}, "run_times": {"this_property": ["r²SCAN single point, 2 runs (3 atoms): 4 s (196 k-points) and 6 s (700 k-points) on 4 vCPUs.", "r²SCAN single point with band energies, 2 runs (3 atoms, 196 k-points): 5 s (bands at 3 k-points) and 7 s (bands at 117 k-points) on 4 vCPUs (AMD EPYC).", "r²SCAN+SOC single point with band energies (3 atoms, 196 k-points, with a search for the band edges over many further k-points): 7 s on 4 vCPUs (AMD EPYC).", "Together these used 1.9 vCPU-minutes."]}}